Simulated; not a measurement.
{"fragment": "RhCl(CO)2", "formula": "RhC2O2Cl", "covered_by": "CH3*, 8 in the cell, or 7.5 a nm²", "face": "Rh(211)", "about": "Part of a network of reactions for the thermal atomic layer deposition of Rh on itself. The slab was cut from the crystal at rev-vdW-DF2's lattice (a = 3.811 Å), and is 8.4 Å thick, with its lowest 50% of atoms held. It has (111) terraces three atoms wide, between (100) steps. In rev-vdW-DF2's tests of this slab with Cl, CO and an adatom, a finer k-mesh than the energies' moved an energy of adsorption by up to 0.02 eV (1.3%), a wider cell (where the site was the same) by 0.006 eV (0.4%), and more held layers by 0.03 eV (1.7%), where the percentages are of those energies' mean size. The clean slab has no moment in rev-vdW-DF2, but r²SCAN+rVV10 has a magnetic state that is 2 meV an atom lower, which isn't used.", "method": "Plane-wave PAW DFT in our DFT code. rev-vdW-DF2 made the structures and vibrations, from starts that learned potentials proposed, and r²SCAN+rVV10, optB88-vdW and RPBE are single points on those structures. optB88-vdW is close kin to rev-vdW-DF2, so their agreement shows little. RPBE has no dispersion, so it binds large fragments too weakly, to the slab and to each other. A star marks what is adsorbed. Energies are electronic, with no zero-point energy unless they say so. PET-MAD ran with D3 dispersion. The slab is Rh72, with its lowest 36 atoms held, in a cell of 1.07 nm² by 27.5 Å, with a dipole correction. Its k-mesh is 2×2 shifted for structures and 3×3 for energies, which are extrapolated from a Gaussian smearing of 0.2 eV. Each energy had a search for lower electronic states. rev-vdW-DF2's also tested for a magnet, and the other methods have spin only where it found one. In a bond or a structure the slab's atoms are marked (s) and the layer's (l), and z is from the slab's highest atom under the layer alone. Atoms count as bonded within 1.22 times the sum of their covalent radii plus 0.1 Å, and hollows of different stacking aren't told apart. Wavenumbers are with the slab held still, so by the reduced mass the stretch of a bond to one of its atoms is too low, by up to about half where that atom is much the lighter. The layer is held still too, so the stretch of a heavy atom's bond to one of its light atoms can be several times too low. The layer's copies are spectators, and whatever the equation names is added to them. Every structure has that same count, which stay whole on the slab but are arranged anew, and its energy is taken against the layer alone, as its own search arranged it, which needn't be the lowest way. What is added can squeeze the spectators into the rest of a small cell, which can cost more than on a wide face at this coverage. Only a metal atom that is added, bare or in a complex, may bond to spectators, and not if one of its ligands is their like. Any other bond to one counts as another species, and so as another step. Whether such a layer would form, or last at a process's temperature, isn't tested here.", "the_layer_alone_in_rev-vdW-DF2": {"copies_by_their_bonds": {"C to 1 Rh": 6, "C to 2 Rh; H to 1 Rh": 2}}, "known_errors": ["Against 9 binding energies of H, O and small molecules on Ru, Rh and Ir, derived from measurements, the mean absolute error was 0.33 eV (29% of the mean size) in rev-vdW-DF2, 0.49 (43%) in r²SCAN+rVV10, 0.33 (29%) in optB88-vdW and 0.29 (25%) in RPBE. In rev-vdW-DF2, all of them were too strong. RPBE's error is mostly that of NH₃ and two alkanes, which it binds too weakly or not at all. In rev-vdW-DF2, 7 differences between them of over 0.2 eV (0.61 on average) were 25% off, and 100% had the right sign. So rev-vdW-DF2 missed our pass mark (0.2 eV and 25%, with differences under 50% off and 85% right in sign). Trends between faces are barely tested. No measured case had a halogen, a precursor or a large ligand, or was on Mo or a compound.", "In all 26 whole reactions that were checked against tabulated enthalpies (of metal halides, carbonyls and RuO₄), all four methods put the way from the gaseous precursor to the film too far uphill, by a mean 1.6 to 1.9 eV a molecule (47% to 57% of the mean size). Their spread doesn't show this error, and how it's shared among the steps is unknown.", "That check is of clean faces. Among spectators only two values were checked, water's binding among O on Ru and CO's barrier to burning among O on Rh (with 0.44 of a layer, against the measured 0.5), and the mean absolute error was 0.18 eV (20% of the mean size) in rev-vdW-DF2, 0.33 (37%) in r²SCAN+rVV10, 0.18 (21%) in optB88-vdW and 0.27 (30%) in RPBE. These are too few for a pass.", "A lower arrangement may exist. A fragment that is no step's reactant has seldom had such a start.", "Of 161 random states and tops on covered faces, a search twice as long from another seed found one lower by over 0.1 eV for 29 (18%), by 1.12 eV at most, and only a higher one for 25. It found one for 1 of the 2 that had none.", "In 14 random cases with no spin in the narrower cells, VASP's r²SCAN+rVV10 gave the saddles' heights over their two ends within 0.008 eV of this program's on average (1.0% of their mean size), and 0.04 eV at worst."], "search": "The learned potential PET-MAD relaxed 56 starts, and then 32 changes to the lowest. The starts brought the free molecule down onto the layer or into a hole in it, or took its poses from the clean face, so a lower form may lie behind a barrier. Another learned potential relaxed the lowest again. DFT relaxed 6 of the proposed structures.", "reaction": "RhCl(CO)2(g) → RhCl(CO)2*", "its_energy_eV": {"covered": {"rev-vdW-DF2": -1.98, "r²SCAN+rVV10": -2.6, "optB88-vdW": -1.69, "RPBE": 0.96, "range": "3.56 eV, 197% of their mean size (0.91 eV without RPBE)", "signs": "differ, but only by RPBE's"}, "clean": {"rev-vdW-DF2": -4.38, "r²SCAN+rVV10": -4.92, "optB88-vdW": -4.29, "RPBE": -2.63}}, "rise_from_the_clean_face_eV": {"rev-vdW-DF2": 2.4, "r²SCAN+rVV10": 2.33, "optB88-vdW": 2.59, "RPBE": 3.6, "range": "1.27 eV, 47% of their mean size (0.26 eV without RPBE)", "signs": "agree"}, "entrance": "PET-MAD pressed the molecule through the layer onto the slab and lifted it off in several ways, and DFT relaxed only the highest point of the lowest one or two, with the height of its centre held and springs that keep its bonds from stretching far, which can raise it. A point whose layer then moved by over 0.8 Å is passed over, so the easiest way in may be lower. It lay 5.5 Å from the slab, and at -0.22 eV against the free molecule in rev-vdW-DF2. So no clear barrier over the gas was seen, but the potential may hide one further in.", "in_rev-vdW-DF2": {"bonded": "Rh to 5 Rh; C to 1 Rh (×2); Cl to 1 Rh", "bonded_on_the_clean_face": "Rh to 5 Rh; C to 1 Rh (×2); Cl to 3 Rh", "bonds_to_the_slab_Å": {"Rh1–Rh(s)": [2.59, 2.62, 2.64, 2.66, 2.67], "C2–Rh(s)": [2.0], "C4–Rh(s)": [2.07], "Cl6–Rh(s)": [2.42]}, "own_bonds_Å": {"Rh1–C2": 1.98, "C2–O3": 1.18, "Rh1–C4": 1.95, "C4–O5": 1.18, "Rh1–Cl6": 2.4}, "bader_charge_e": -0.63, "bader_charges_e": {"Rh1": 0.33, "C2": 0.85, "O3": -1.1, "C4": 0.82, "O5": -1.1, "Cl6": -0.42}, "work_function_eV": {"the_layer_alone": 4.63, "with_it": 5.14}, "wavenumbers_cm-1": "88 112 118 146 150 162 181 221 263 275 357 370 420 438 468 513 1778 1813", "to_the_nearest_spectators_Å": ["O5–H(l) 2.27", "O3–H(l) 2.46", "C2–C(l) 2.52"], "structure_Å": "Rh1 0.00 0.00 0.73; C2 0.92 -1.57 1.52; O3 1.70 -1.71 2.40; C4 1.40 1.19 1.41; O5 1.96 1.37 2.43; Cl6 -1.85 0.01 2.27; Rh(s) -1.06 0.97 -1.51; Rh(s) 1.06 -0.75 -1.51; Rh(s) 1.40 1.79 -0.57; Rh(s) -0.28 -2.62 0.32; Rh(s) -2.45 -0.69 0.03; H(l) 2.40 3.59 2.53; H(l) 2.05 -4.07 1.77; C(l) -0.64 -3.42 2.25"}, "doubts": ["Some of these results are doubtful; see the notes after them."], "notes_on_the_results": {"doubts": ["In rev-vdW-DF2 2 of 5 starts of RhCl(CO)2* on the clean face didn't stay as they were. The lowest of those became Rh(CO)2* + Cl*, 0.30 eV below the given state, which may be short-lived.", "On PET-MAD 28 of 112 starts of RhCl(CO)2* on the clean face broke up, so it may split as it lands. Its state is only the lowest that stayed whole."]}, "run_times": ["a search for a fragment's layers with the learned potential PET-MAD (136 atoms): 6,248 s on 16 vCPUs (AMD EPYC).", "anneals by molecular dynamics, and relaxations with a learned potential, and not DFT (104 atoms): 113 s on one shared H100.", "relaxations with a learned potential, and not DFT, 2 runs (104 to 110 atoms): 2 to 3 s each on one shared H100.", "rev-vdW-DF2 relaxation of a slab in our DFT code, 11 runs (104 to 110 atoms): 158 to 1,351 s each on 16 vCPUs (AMD EPYC, Intel Xeon).", "rev-vdW-DF2 single point on a slab in our DFT code, with a search for lower electronic states, 6 runs (104 to 110 atoms): 31 to 1,125 s each on 16 vCPUs (AMD EPYC, Intel Xeon).", "a search for a fragment's poses with the learned potential PET-MAD (78 atoms): 1,270 s on 16 vCPUs (AMD EPYC).", "a search for a fragment's poses among spectators with the learned potential PET-MAD (110 atoms): 1,047 s on 16 vCPUs (Intel Xeon).", "r²SCAN+rVV10 single point on a slab in our DFT code, with a search for lower electronic states, 3 runs (104 to 110 atoms): 182 to 495 s each on 16 vCPUs (AMD EPYC, Intel Xeon).", "optB88-vdW single point on a slab in our DFT code, with a search for lower electronic states, 3 runs (104 to 110 atoms): 70 to 174 s each on 16 vCPUs (AMD EPYC, Intel Xeon).", "RPBE single point on a slab in our DFT code, with a search for lower electronic states, 3 runs (104 to 110 atoms): 58 to 93 s each on 16 vCPUs (AMD EPYC, Intel Xeon).", "rev-vdW-DF2 force constants of an adsorbate by finite differences in our DFT code (110 atoms): 757 s on 16 vCPUs (AMD EPYC).", "rev-vdW-DF2 relaxation with a molecule's height held in our DFT code, with the learned potential PET-MAD choosing the steps, 2 runs (110 atoms): 402 to 414 s each on 16 vCPUs (AMD EPYC)."]}